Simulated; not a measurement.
{"series": "K through sheets with a divacancy", "what_changes": "the sheet", "about": "These values are gathered from the members' own records, and the series may have further members that aren't given here. A pair of members is compared in the methods that have both. The methods disagree on it if two put it in opposite orders, each by more than any stated margin, and it's otherwise too close to tell if one is within that margin. Signs are counted likewise. A percentage is null where the mean size is within the margin. Agreement between methods doesn't show that they're right.", "quantities": [{"quantity": "the barrier for one neutral atom to pass through, from where it lands on the upper face (0 where it falls into the opening; a low one can hide a deep trap, as it leaves out the energy to get away), in eV", "methods_and_checks": ["Plane-wave PAW DFT in our DFT code, on a neutral, free-standing sheet. r²SCAN+rVV10 (in TaS₂ and NbS₂, rev-vdW-DF2) relaxed the minima and paths, which the learned potential PET-MAD-S 1.6 proposed, and the other functionals are single points at its structures. The barriers are unchecked, as we found no measured one for a metal's passage through a known opening. Against related measurements, mostly on supported sheets or bulk crystals, r²SCAN+rVV10 missed two of our marks. Taking a top under the free atom's energy plus 0.3 eV as passable, it gave 4 of 5 reported outcomes (3 of them inferred with DFT's help), but not the only one that was blocked, Au at bilayer silica. For K on graphene it gave a binding 46% (0.46 eV) stronger, and a height just over 7% lower, than those on graphite, against marks of 25% and 7%. It met our marks on 6 bond lengths in graphene's holes (1.2% off on average; 4 are EXAFS fits of N-doped carbon powders) and on adatoms' sites and magnetism (5 of 6 right, but not Co's site). The search can miss a lower path or minimum. A second one, with other random starts and twice the effort, moved 5 of 58 random cases' barriers by over 0.1 eV: one down by 0.4 eV (53%), and four up by 8 to 14%. Another learned potential led DFT to a barrier over 0.1 eV lower in 2 of 27 (by 4 to 5%), and to such a deeper minimum in 1 of 28 (by 7% of its binding). Cells about twice as large moved 10 barriers by 0.05 eV on average (1.5% of their mean, but 45% of the smallest), and their binding energies by up to 7%, though the cases that depend most on the k-mesh weren't among them. In 4 cases VASP, on the same structures, differed by up to 0.02 eV in the barrier (at most 8%) and up to 0.13 eV in the binding energy (29% of that one)."], "members": [{"member": "graphene", "r²SCAN+rVV10": 6.88, "HSE06+rVV10": 7.23, "rev-vdW-DF2": 7.14, "RPBE": 7.44}, {"member": "monolayer h-BN", "r²SCAN+rVV10": 4.84, "HSE06+rVV10": 4.93, "rev-vdW-DF2": 4.64, "RPBE": 4.78}], "agreement": {"margin": 0.1, "all methods": {"on_each_member's_sign": {"agree": 2, "disagree": 0}, "on_each_pair's_order": {"agree": 1, "disagree": 0}}, "HSE06+rVV10 against r²SCAN+rVV10": {"on_each_member's_sign": {"agree": 2, "disagree": 0}, "on_each_pair's_order": {"agree": 1, "disagree": 0}, "mean_difference": 0.22, "mean_absolute_difference_as_percent_of_the_mean_size": 3.8, "mean_absolute_difference_in_changes_between_members_as_percent_of_their_mean_size": 12.7}, "rev-vdW-DF2 against r²SCAN+rVV10": {"on_each_member's_sign": {"agree": 2, "disagree": 0}, "on_each_pair's_order": {"agree": 1, "disagree": 0}, "mean_difference": 0.03, "mean_absolute_difference_as_percent_of_the_mean_size": 3.9, "mean_absolute_difference_in_changes_between_members_as_percent_of_their_mean_size": 22.5}, "RPBE against r²SCAN+rVV10": {"on_each_member's_sign": {"agree": 2, "disagree": 0}, "on_each_pair's_order": {"agree": 1, "disagree": 0}, "mean_difference": 0.25, "mean_absolute_difference_as_percent_of_the_mean_size": 5.3, "mean_absolute_difference_in_changes_between_members_as_percent_of_their_mean_size": 30.4}}}, {"quantity": "the atom's binding energy in the deepest minimum that was found at the opening with the sheet's atoms in their places, from the free atom (positive where it binds), in eV", "methods_and_checks": ["Plane-wave PAW DFT in our DFT code, on a neutral, free-standing sheet. r²SCAN+rVV10 (in TaS₂ and NbS₂, rev-vdW-DF2) relaxed the minima and paths, which the learned potential PET-MAD-S 1.6 proposed, and the other functionals are single points at its structures. The barriers are unchecked, as we found no measured one for a metal's passage through a known opening. Against related measurements, mostly on supported sheets or bulk crystals, r²SCAN+rVV10 missed two of our marks. Taking a top under the free atom's energy plus 0.3 eV as passable, it gave 4 of 5 reported outcomes (3 of them inferred with DFT's help), but not the only one that was blocked, Au at bilayer silica. For K on graphene it gave a binding 46% (0.46 eV) stronger, and a height just over 7% lower, than those on graphite, against marks of 25% and 7%. It met our marks on 6 bond lengths in graphene's holes (1.2% off on average; 4 are EXAFS fits of N-doped carbon powders) and on adatoms' sites and magnetism (5 of 6 right, but not Co's site). The search can miss a lower path or minimum. A second one, with other random starts and twice the effort, moved 5 of 58 random cases' barriers by over 0.1 eV: one down by 0.4 eV (53%), and four up by 8 to 14%. Another learned potential led DFT to a barrier over 0.1 eV lower in 2 of 27 (by 4 to 5%), and to such a deeper minimum in 1 of 28 (by 7% of its binding). Cells about twice as large moved 10 barriers by 0.05 eV on average (1.5% of their mean, but 45% of the smallest), and their binding energies by up to 7%, though the cases that depend most on the k-mesh weren't among them. In 4 cases VASP, on the same structures, differed by up to 0.02 eV in the barrier (at most 8%) and up to 0.13 eV in the binding energy (29% of that one)."], "members": [{"member": "graphene", "r²SCAN+rVV10": 2.42, "HSE06+rVV10": 2.35, "rev-vdW-DF2": 2.17, "RPBE": 1.81}, {"member": "monolayer h-BN", "r²SCAN+rVV10": 3.82, "HSE06+rVV10": 3.76, "rev-vdW-DF2": 3.69, "RPBE": 3.32}], "agreement": {"margin": 0.1, "all methods": {"on_each_member's_sign": {"agree": 2, "disagree": 0}, "on_each_pair's_order": {"agree": 1, "disagree": 0}}, "HSE06+rVV10 against r²SCAN+rVV10": {"on_each_member's_sign": {"agree": 2, "disagree": 0}, "on_each_pair's_order": {"agree": 1, "disagree": 0}, "mean_difference": -0.065, "mean_absolute_difference_as_percent_of_the_mean_size": 2.1, "mean_absolute_difference_in_changes_between_members_as_percent_of_their_mean_size": 0.7}, "rev-vdW-DF2 against r²SCAN+rVV10": {"on_each_member's_sign": {"agree": 2, "disagree": 0}, "on_each_pair's_order": {"agree": 1, "disagree": 0}, "mean_difference": -0.19, "mean_absolute_difference_as_percent_of_the_mean_size": 6.1, "mean_absolute_difference_in_changes_between_members_as_percent_of_their_mean_size": 8.6}, "RPBE against r²SCAN+rVV10": {"on_each_member's_sign": {"agree": 2, "disagree": 0}, "on_each_pair's_order": {"agree": 1, "disagree": 0}, "mean_difference": -0.555, "mean_absolute_difference_as_percent_of_the_mean_size": 17.8, "mean_absolute_difference_in_changes_between_members_as_percent_of_their_mean_size": 7.9}}}]}